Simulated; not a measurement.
{"formula": "RbTl2CrCl6", "space_group": "P2_1/c", "property": "effective masses", "method": {"name": "r²SCAN+U+rVV10 without spin–orbit coupling or phonons, as the bare bands' conductivity masses, averaged over each edge's carriers at 300 K", "program": "The DFT code and BoltzTraP2 26.3.1"}, "notes": ["A carrier's mass is the harmonic mean over directions.", "The distance to the next band is the least at one k-point, among the states within 0.1 eV of the edge.", "A density-of-states mass is that of one band with both spins which would hold as many carriers.", "Spin–orbit coupling on its heavy atoms can change the masses markedly.", "The moments are held in their order, which a real crystal may have lost at 300 K. Another order, even of nearly the same energy, can halve or double a heavy mass.", "These masses can depend strongly on the U, and with the same U two codes differed by a quarter in one of our tests. Real carriers in such a crystal may hop as small polarons, which are left out.", "Coordinates of k are in the reciprocal axes of the conventional cell.", "The remaining notes are on the crystal's structure and ground state.", "In our tests on five chlorides and bromides, the gap in r²SCAN with a U was up to 1.5 eV too narrow.", "r²SCAN+U+rVV10 can choose the wrong magnetic order, or give one to a crystal that really has none."], "caution": "Some of these results are doubtful; see the notes after them.", "values": {"electron_mass_mₑ": 4.1, "electron_masses_by_direction_mₑ": {"along b": 3.1, "at 19° from the normal to the bc plane": 4.3, "at 19° from c": 5.9}, "electron_density_of_states_mass_mₑ": 2.2, "effective_density_of_conduction_states_at_300_K_per_cm3": 8.1e+19, "conduction_bottom_at": "Γ", "distance_to_the_next_conduction_band_of_its_spin_eV": 0.0, "distance_to_the_conduction_bottom_of_the_other_spin_eV": 1.18, "hole_mass_mₑ": 4.6, "hole_masses_by_direction_mₑ": {"at 3° from c": 2.4, "along b": 5.4, "at 3° from the normal to the bc plane": 18}, "hole_density_of_states_mass_mₑ": 5.7, "effective_density_of_valence_states_at_300_K_per_cm3": 3.4e+20, "valence_top_at": "near k = (0.28, 0.12, −0.11)", "distance_to_the_next_valence_band_of_its_spin_eV": 0.0, "distance_to_the_valence_top_of_the_other_spin_eV": 0.15}, "structure": {"cell": {"a": 6.808, "b": 8.094, "c": 11.956, "beta": 120.47}, "sites": [["Rb", "2a", 0, 0, 0], ["Tl", "4e", 0.2042, 0.0745, 0.745], ["Cr", "2d", 0.5, 0, 0.5], ["Cl", "4e", 0.1771, 0.1466, 0.4713], ["Cl", "4e", 0.2862, 0.7479, 0.9274], ["Cl", "4e", 0.4026, 0.0644, 0.2854]], "relaxed_in": "r²SCAN+U+rVV10 (U = 1 eV on Cr)", "starting_structure": "a calculated one from the Alexandria database"}, "ground_state": {"method": "r²SCAN+U+rVV10", "program": "dft", "energy_above_hull_meV_per_atom": 37, "magnetic_order": "ferromagnetic", "kind_of_order_is_decided_in_this_method": false}, "notes_on_the_results": {"notes": ["The remaining notes are on the crystal's structure and ground state.", "The magnetic order is undecided, since the lowest states are too close to rank with confidence.", "The gap depends on the order: in r²SCAN+U+rVV10 and on the same k-points, another state, with opposed spins and no net moment, has a gap that is 0.11 eV wider."], "on_the_method": {"known_error": "We have no test on magnets or on bands as narrow as its electrons' and holes', whose masses depend strongly on the functional and the U, and whose real carriers often hop as small polarons."}}, "run_times": {"this_property": ["r²SCAN+U+rVV10 single point with band energies, 7 runs (20 atoms, 72 k-points, spin-polarised): from 25 s (bands at 1 k-point) to 2.2 min (bands at 320 k-points) on 16 vCPUs, summing to 8.7 min.", "BoltzTraP2, band interpolation and Boltzmann transport (20 atoms, 12 bands, 569 irreducible k-points): 14 s on 4 vCPUs (Intel Xeon).", "Together these used 2.3 vCPU-hours."]}}